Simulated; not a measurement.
{"formula": "Ba2MgWO6", "space_group": "Fm-3m", "property": "surface energy and band edges", "of": {"face": "(1 1 0)", "termination": "2 O, with Ba2MgWO2 at 1.37 Å beneath it as cut"}, "method": {"name": "r²SCAN on a slab, with HSE06 for the band edges that are marked so", "program": "dft", "known_error": "In our tests on ten faces, ionisation energies were on average 0.4 eV off in HSE06 and 0.8 in r²SCAN, and up to 1.1 and 1.7 too low (MgO), and seven faces' affinities 0.3 and 0.4 eV off on average, and up to 0.9 and 1.2; the surface energy is untested."}, "notes": ["The band edges are the crystal's own, and leave out the face's states in the gap.", "The cut parts a slightly buckled plane of atoms, and a face that ends in the whole plane can have very different values.", "The cut breaks 25.8 Ba–O (2.87 Å) and 8.6 Mg–O (2.13 Å) bonds per nm², for the two new faces together.", "The slab is bare and stoichiometric. A learned potential (PET-OMat) chose its cut and starting positions, from which r²SCAN relaxed it, with its middle held. A reconstruction may have been missed.", "The values leave out spin–orbit coupling.", "The remaining notes are on the crystal's structure and ground state.", "In a wide-gap oxide of Ti, V, Nb, Ta, Mo or W, the gap in r²SCAN is typically 0 to 15% below the measured edge of absorption, by our tests."], "structure": {"cell": {"a": 8.113}, "sites": [["Ba", "8c", 0.25, 0.25, 0.25], ["Mg", "4a", 0, 0, 0], ["W", "4b", 0.5, 0.5, 0.5], ["O", "24e", 0.262, 0, 0]], "relaxed_in": "r²SCAN", "starting_structure": "a measured one from the Crystallography Open Database", "slab": {"atoms": 60, "thickness_A": 17.2, "surface_cell": {"a": 5.74, "b": 8.11, "gamma": 90.0}}}, "values": {"surface_energy_J_per_m2": 1.17, "ionisation_energy_eV": 6.22, "electron_affinity_eV": 2.89, "ionisation_energy_hse06_eV": 6.94, "electron_affinity_hse06_eV": 2.6, "gap_at_face_eV": 2.88, "filled_surface_states_above_valence_top_eV": 0.45, "tensile_surface_stress_averaged_over_directions_N_per_m": 0.3, "outer_atoms_move_out_from_slab_middle_A": {"O": -0.09}}, "ground_state": {"method": "r²SCAN", "program": "dft", "energy_above_hull_meV_per_atom": 0, "magnetic_order": "none"}, "run_times": {"this_property": ["The learned potential PET-OMat, first guess at the structure, which DFT may not use (10 atoms): 10 s on 4 vCPUs (AMD EPYC).", "The learned potential PET-OMat, screening and relaxations of candidate slabs, 3 runs (at most 128 atoms): from 71 s (1 face) to 6.4 min (7 faces) on 16 vCPUs (AMD EPYC), summing to 9.6 min.", "r²SCAN relaxation in a fixed cell, 8 runs (cell with vacuum): from 13 s (30 atoms, 9 k-points, 5 steps) to 57 s (100 atoms, 6 k-points, 8 steps) on 16 vCPUs (AMD EPYC), summing to 3.3 min.", "r²SCAN single point, 11 runs: from 9 s (10 atoms, 96 k-points) to 2.1 min (50 atoms, 16 k-points, cell with vacuum) on 4 vCPUs, summing to 7.3 min.", "r²SCAN single point, 5 runs (cell with vacuum): from 19 s (60 atoms, 12 k-points) to 45 s (100 atoms, 12 k-points) on 16 vCPUs (AMD EPYC), summing to 2.0 min.", "r²SCAN single point with band energies, 4 runs (cell with vacuum): from 42 s (50 atoms, 16 k-points, bands at 17 k-points) to 1.8 min (100 atoms, 12 k-points, bands at 18 k-points) on 16 vCPUs (AMD EPYC), summing to 4.1 min.", "r²SCAN single point with band energies (10 atoms, 4×4×4 k-mesh, bands at 1 k-point): 6 s on 4 vCPUs (AMD EPYC).", "HSE06 single point (10 atoms, 4×4×4 k-mesh): 11 s on 16 vCPUs (AMD EPYC).", "HSE06 single point, 4 runs (cell with vacuum): from 2.2 min (30 atoms, 9 k-points) to 19 min (60 atoms, 6 k-points) on 16 vCPUs (AMD EPYC), summing to 31 min.", "Together these used 14 vCPU-hours.", "These runs were for 4 cuts of its faces together."]}}